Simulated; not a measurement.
{"formula": "Li2ScNpTe4", "space_group": "P2/m", "property": "refractive index and optical absorption", "method": {"name": "r²SCAN+rVV10 by independent particles, moved to HSE06's gap, without excitons, local fields, phonons or spin–orbit coupling", "program": "dft", "known_error": "In our test on PbTe, whose gap spin–orbit coupling nearly closes, this method falsely made it a solar cell of 28% efficiency."}, "notes": ["Spin–orbit coupling, which is left out, splits a partly filled f shell, and may change the gap and this spectrum markedly.", "The onsets share the error of HSE06's gap. We have no test on such magnets, and in our tests on four magnetic dioxides of actinides HSE06 missed the measured gap by 0.3 eV on average.", "The remaining notes are on the crystal's structure and ground state.", "A partly filled 5f shell has several states in r²SCAN, and a calculation can end in one that is up to 0.1 eV per atom above the lowest, with another gap and another ranking of the magnetic orders.", "The ground state's moments on neptunium are the spins alone, without the orbital moments that spin–orbit coupling brings. The real moments on neptunium, and their order, may be quite different, or they may vanish.", "With spin–orbit coupling a gap in r²SCAN+rVV10 is usually too narrow, so it needn't be nearer the real one than the gap without.", "r²SCAN+rVV10 can choose the wrong magnetic order, or give one to a crystal that really has none."], "caution": "Some of these results are doubtful; see the notes after them.", "structure": {"cell": {"a": 7.443, "b": 4.288, "c": 7.402, "beta": 109.43}, "sites": [["Li", "1a", 0, 0, 0], ["Li", "1e", 0.5, 0.5, 0], ["Sc", "1f", 0, 0.5, 0.5], ["Np", "1g", 0.5, 0, 0.5], ["Te", "2m", 0.234, 0, 0.7476], ["Te", "2n", 0.2319, 0.5, 0.2433]], "relaxed_in": "r²SCAN+rVV10", "starting_structure": "a calculated one from the Alexandria database"}, "values": {"refractive_index_at_long_wavelengths": 3.01, "electronic_permittivity": 9.04, "refractive_index_at_589_nm": 2.77, "refractive_index_at_589_nm_by_polarisation": {"along b": 2.51, "perpendicular to the bc plane": 2.86, "along c": 3.0}, "birefringence_at_long_wavelengths": 0.45, "birefringence_at_589_nm": 0.487, "abbe_number": null, "onset_of_direct_absorption_at_1_per_μm_eV": 0.96, "onset_above_band_gap_eV": 0.08, "onset_of_direct_absorption_at_10_per_μm_eV": 1.74, "direct_absorption_at_589_nm_per_μm": 17, "efficiency_of_an_ideal_solar_cell_0.5_μm_thick_by_direct_absorption_percent": 25.4}, "ground_state": {"method": "r²SCAN+rVV10", "program": "dft", "energy_above_hull_meV_per_atom": 21, "magnetic_order": "ferromagnetic"}, "notes_on_the_results": {"notes": ["Spin–orbit coupling takes much of r²SCAN+rVV10's gap, so this spectrum, which lacks it, may be far from the real one.", "Every transition is moved up by 0.54 eV, which makes the least direct gap 0.89 eV, as in HSE06. That is also its band gap, to within 0.02 eV.", "The transition across r²SCAN+rVV10's least direct gap, at Γ, is weak: its Kane energy 2|p|²/m is 0.36 eV, as a mean over polarisations. That is summed over the 2 transitions within about 0.03 eV of the lowest. The first transition at that point whose mean Kane energy is 1 eV or more lies 0.89 eV higher.", "Some polarisation reaches 1 per μm at 0.90 eV, and at 1.54 eV all of them do, a spread of 0.64 eV. The first polarisation lies along b and the last at 7° from c, 90° apart.", "Up to 8 eV, the mean ε₂, smoothed by 0.1 eV, has peaks of 6.1 at 1.9 eV, 9.7 at 3.1 eV, 8.4 at 5.1 eV and 9.4 at 6.8 eV.", "Light of 589 nm lies above the direct gap, so the index there is the real part of a complex one, which we haven't tested and which can change fast with the wavelength. The mean index doesn't rise from 656 nm to 486, where it is 3.43 and 3.19, so it has no Abbe number.", "Sunlight (AM1.5G) offers 52.1 mA/cm² above the band gap of 0.88 eV, of which a film 500 nm thick on a mirror, with no reflection at its front, absorbs 46.6. With only the radiative loss of a perfect absorber with that gap, a film's efficiency would be 25.4%. That is as uncertain as the absorption near the edge.", "The shift exceeds the gap that it corrects, so the strength of the absorption near the edge is uncertain. Where that absorption is strong, the index is uncertain too, even at long wavelengths. In a magnet one shift for all transitions is crude, and those within an ion's own shell, which colour many such crystals, are missing. With Np, spin–orbit coupling could lower the edge by anything from almost nothing to about 1.2 eV, and no value from this spectrum is corrected for that. If p, d or f levels of Np and Te form a band edge, spin–orbit coupling mixes them, which can brighten a weak or forbidden transition, though not one that parity forbids, and can shrink the spread between polarisations. r²SCAN+rVV10 misplaces the f levels of Np, so the transitions from or to them are unreliable.", "The remaining notes are on the crystal's structure and ground state.", "In r²SCAN+rVV10, a gap as narrow as this crystal's is often half the real one, or less."]}, "run_times": {"this_property": ["HSE06 single point with band energies, 3 runs (8 atoms, 45 k-points, spin-polarised): from 2.4 min to 6.1 min (both of those: bands at 8 k-points) on 16 vCPUs (Intel Xeon), summing to 11 min.", "PBEsol+U single point, 2 runs (8 atoms, 12 k-points, spin-polarised): 10 to 72 s each on 4 vCPUs (Intel Xeon).", "PBEsol+U search for the lowest filling of the orbitals (8 atoms, 12 k-points, spin-polarised, light settings): 85 s on 4 vCPUs (Intel Xeon).", "r²SCAN+rVV10 single point with independent-particle optics, 2 runs (8 atoms, 168 k-points, spin-polarised): 52 s (1 k-point for the optics, 28 empty bands) and 4.5 min (58 empty bands, k·p interpolation between the k-points) on 16 vCPUs (Intel Xeon).", "Together these used 4.7 vCPU-hours."]}}